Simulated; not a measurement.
{"material": "amorphous W₆₄Ta₂₄Cu₁₂", "family": "amorphous metals", "design": {"base": "W", "second": "Cu", "second_percent": 12, "third": "Ta", "third_percent": 24, "fourth": null, "fourth_percent": 0}, "nominal_atomic_percent": {"Cu": 12.0, "Ta": 24.0, "W": 64.0}, "method": "One cell of this glass, which learned potentials quenched from the melt and DFT then relaxed. One cell's values scatter about the glass's. So fast a quench leaves more disorder than a real glass has, and the composition may really crystallise or unmix. VASP then calculated the cells in r²SCAN at one k-point, without spin. A cell counts as relaxed if no force is over 0.15 eV/Å. For the moduli, our DFT code relaxed the atoms of this cell further, to a tolerance of 0.01 eV/Å, in r²SCAN at one k-point, at VASP's volume and with spin treated as in VASP. Atoms moved by up to 0.37 Å, so the moduli are of a slightly different structure from the other values'. Our DFT code then relaxed the atoms again under each of six strains, at ±1%. A cell gives no moduli if an atom then moves by over 0.15 Å. One k-point is coarse for a metal, so a finer mesh could move the moduli either way. The moduli are Voigt's averages, an upper bound. Neighbours are counted within the mean of their solid-angle shells, and their means are over the atoms. The mean bond length averages each kind of bond's median. The formation energy is from the elements' crystals and molecules, whose runs had their own cutoff and k-meshes, with no correction.", "check_against_measurements": {"summary": "Against measurements on amorphous metals, this method's mean error, and its root-mean-square error in a change, were: density 3% high and 9% (31 cases); Young's modulus 9% low and 17% (58 cases, and 2 with no value). Over amorphous materials of all sorts, they were 1% high and 2% for 50 bond lengths, and 1% high and 13% for 53 coordination numbers. No formation energy or thermal conductivity was compared. Magnetisations were compared almost only for alloys rich in Fe, Co and Ni. The spins start parallel, so a dilute alloy can keep a moment here and really be no ferromagnet, as Co₄₅Y₅₅ did, with 0.12 T. Moduli for which DFT relaxed the atoms under strain, as here, weren't compared with measurements. In those that were, a learned potential proposed how the atoms shift, which relaxes them less fully, and so gives stiffer values. So this record's method is probably further below measured moduli, on average, than that comparison shows.", "properties": {"density": {"bar": "missed, with an error in a change of 9%, against a bar of 5.5% and 80% for predicting no change", "least_change_taken_as_resolved": "10%"}, "Young's modulus": {"bar": "unchecked", "least_change_taken_as_resolved": "22%"}}}, "atoms_in_the_cell": {"Cu": 12, "Ta": 24, "W": 64}, "density_g_per_cm3": 17.098, "youngs_modulus_gpa": 164.912, "mean_coordination": 12.48, "mean_bond_length_angstrom": 2.883, "formation_energy_ev_per_atom": 0.34, "bulk_modulus_gpa": 240.193, "shear_modulus_gpa": 59.511, "failures": [], "structure_from_the_learned_potential": {"cubic_cell_side_angstrom": 11.787, "positions_angstrom": {"Cu": [[6.242, 8.842, 8.887], [5.714, 11.546, 2.219], [2.253, 1.625, 3.346], [5.995, 3.552, 5.21], [8.268, 9.756, 10.224], [4.749, 1.637, 3.571], [4.187, 8.353, 10.673], [8.935, 8.166, 11.721], [9.786, 4.102, 9.159], [9.917, 2.561, 2.697], [8.046, 2.923, 4.021], [6.431, 8.908, 11.42]], "Ta": [[9.803, 0.931, 4.931], [6.402, 5.305, 7.426], [9.402, 5.175, 2.723], [3.816, 11.23, 4.137], [4.909, 6.477, 4.831], [6.614, 7.971, 6.392], [3.844, 9.911, 8.615], [11.062, 9.333, 9.426], [10.852, 10.579, 6.533], [7.92, 5.402, 5.052], [9.785, 11.657, 9.51], [0.276, 6.381, 2.088], [3.824, 1.927, 5.923], [3.96, 4.002, 3.414], [0.706, 1.53, 5.574], [4.16, 0.955, 8.618], [8.429, 0.463, 2.542], [5.583, 10.935, 6.608], [7.46, 9.541, 1.906], [7.424, 0.199, 11.748], [9.831, 10.411, 0.669], [9.845, 7.888, 2.351], [11.781, 2.44, 10.016], [8.196, 3.425, 0.43]], "W": [[1.762, 6.587, 6.527], [3.968, 4.554, 6.547], [0.848, 11.695, 8.595], [4.38, 9.478, 1.373], [11.581, 0.585, 2.436], [5.255, 4.29, 0.368], [2.514, 0.605, 10.584], [6.754, 0.926, 4.978], [2.877, 3.16, 10.636], [7.313, 7.397, 3.485], [4.783, 11.085, 11.147], [2.019, 9.75, 10.83], [4.094, 7.076, 8.026], [9.355, 8.047, 5.181], [9.14, 5.957, 7.238], [0.19, 11.483, 11.444], [10.621, 1.745, 7.608], [1.677, 4.054, 5.533], [6.619, 11.469, 9.158], [11.542, 4.322, 7.334], [1.792, 7.493, 9.5], [2.395, 7.506, 0.705], [4.683, 4.095, 9.112], [1.06, 10.875, 4.287], [1.475, 9.17, 7.475], [10.17, 10.28, 3.585], [3.487, 8.822, 5.686], [1.979, 4.924, 8.629], [3.562, 5.848, 10.8], [11.187, 6.22, 9.379], [11.162, 3.803, 0.957], [5.972, 6.577, 10.185], [8.567, 7.1, 9.45], [3.908, 1.836, 1.103], [0.569, 3.747, 3.243], [0.914, 5.234, 11.222], [2.709, 8.662, 3.126], [11.231, 6.012, 4.878], [6.591, 4.768, 2.802], [8.457, 3.195, 6.871], [2.481, 11.303, 1.571], [8.236, 0.309, 7.163], [1.887, 2.367, 8.019], [7.353, 6.37, 0.714], [8.574, 9.361, 7.68], [10.094, 1.406, 0.234], [2.541, 11.458, 6.564], [4.796, 6.682, 1.702], [1.309, 2.128, 0.813], [6.2, 2.259, 7.655], [5.795, 2.098, 10.665], [11.094, 7.664, 7.251], [0.391, 8.372, 4.562], [7.379, 4.452, 9.834], [0.456, 9.521, 1.835], [11.551, 7.926, 11.624], [10.416, 3.59, 5.098], [6.377, 2.293, 1.889], [8.405, 1.999, 9.598], [2.466, 4.617, 1.372], [7.914, 10.292, 4.922], [2.391, 6.175, 3.859], [5.53, 9.253, 3.905], [9.811, 5.721, 11.712]]}}, "structure_relaxed_by_dft": {"cubic_cell_side_angstrom": 11.789, "positions_angstrom": {"Cu": [[6.248, 8.816, 8.763], [5.643, 11.494, 2.186], [2.297, 1.55, 3.456], [5.946, 3.599, 5.352], [8.372, 9.744, 10.004], [4.865, 1.628, 3.638], [4.24, 8.443, 10.666], [8.667, 8.109, 11.606], [9.723, 4.115, 8.988], [9.994, 2.493, 2.639], [8.072, 2.881, 3.96], [6.451, 9.234, 11.259]], "Ta": [[9.804, 0.951, 4.979], [6.492, 5.38, 7.549], [9.405, 5.081, 2.653], [3.872, 11.172, 4.125], [4.713, 6.291, 4.959], [6.675, 7.916, 6.312], [3.883, 10.031, 8.717], [11.16, 9.359, 9.303], [10.877, 10.606, 6.528], [7.911, 5.352, 5.028], [9.825, 11.7, 9.462], [0.129, 6.352, 1.928], [3.877, 1.912, 5.968], [3.854, 3.889, 3.395], [0.716, 1.579, 5.583], [4.122, 1.099, 8.689], [8.424, 0.387, 2.574], [5.553, 11.065, 6.676], [7.445, 9.536, 1.95], [7.455, 0.145, 11.726], [9.803, 10.339, 0.629], [9.692, 7.83, 2.176], [11.719, 2.475, 10.053], [8.234, 3.384, 0.447]], "W": [[1.984, 6.69, 6.163], [3.955, 4.505, 6.899], [0.886, 11.766, 8.591], [4.606, 9.127, 1.376], [11.547, 0.398, 2.438], [5.216, 4.341, 0.439], [2.446, 0.649, 10.657], [6.833, 1.013, 5.101], [2.733, 3.235, 10.748], [7.167, 7.282, 3.481], [4.73, 11.268, 11.375], [2.01, 9.801, 10.782], [4.113, 6.994, 8.103], [9.392, 8.072, 5.018], [9.264, 6.087, 7.046], [0.157, 11.428, 11.42], [10.618, 1.767, 7.607], [1.78, 4.129, 5.503], [6.551, 11.484, 9.217], [11.595, 4.378, 7.261], [1.811, 7.563, 9.505], [2.399, 7.701, 0.816], [4.696, 4.155, 9.329], [1.077, 10.88, 4.336], [1.578, 9.24, 7.49], [10.194, 10.217, 3.533], [3.728, 8.95, 5.981], [1.944, 5.034, 8.659], [3.556, 5.984, 10.892], [11.009, 6.338, 9.314], [11.233, 3.757, 0.734], [6.032, 6.643, 10.308], [8.501, 7.17, 9.243], [3.871, 1.793, 1.183], [0.596, 3.739, 3.161], [0.867, 5.471, 11.145], [2.86, 8.662, 3.468], [11.278, 5.97, 4.739], [6.5, 4.618, 2.867], [8.43, 3.184, 6.724], [2.46, 11.164, 1.653], [8.236, 0.307, 7.23], [1.856, 2.48, 8.08], [7.32, 6.249, 0.836], [8.695, 9.274, 7.486], [10.07, 1.306, 0.224], [2.557, 11.534, 6.573], [4.619, 6.494, 1.976], [1.257, 1.911, 0.997], [6.248, 2.289, 7.776], [5.812, 2.122, 10.784], [11.349, 7.625, 7.125], [0.289, 8.404, 4.505], [7.373, 4.447, 9.933], [0.494, 9.395, 1.874], [11.433, 7.996, 11.518], [10.476, 3.567, 5.04], [6.375, 2.172, 1.792], [8.409, 2.019, 9.639], [2.379, 4.617, 1.263], [7.895, 10.366, 4.92], [2.268, 6.155, 3.524], [5.595, 9.19, 4.04], [9.784, 5.71, 11.658]]}}, "run_times": ["tight r²SCAN relaxation in our DFT code, 5 runs (100 atoms): 37 to 102 s each on 16 vCPUs (AMD EPYC, Intel Xeon).", "r²SCAN relaxations in our DFT code at a strain of each sign, 25 runs (100 atoms): 84 to 249 s each on 16 vCPUs (AMD EPYC, Intel Xeon)."]}